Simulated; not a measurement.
{"formula": "Gd3RhAu2In3", "space_group": "P-62m", "property": "plasma frequency and Fermi velocity", "method": {"name": "r²SCAN", "program": "The DFT code and BoltzTraP2 26.3.1", "known_error": "In our tests on 28 metals, its plasma frequencies missed the measured ones by 13% in the median and were mostly too high, most of all in the magnets Fe and FeSn, at 1.7 and 2.6 times the measured."}, "notes": ["BoltzTraP2 interpolated the bands from 4426 irreducible k-points. The sums over the Fermi surface are at 300 K, without spin–orbit coupling, averaged over magnetic domains. The plasma frequency is Drude's, unscreened. All electrons are taken to have one mean free path λ, which isn't calculated. Correlations that make electrons heavier are left out.", "These are the figures of the magnetic order that is given, and can change much with that order.", "The remaining notes are on the crystal's structure and ground state.", "A non-collinear magnetic order, of which none was calculated, may be lower.", "r²SCAN can choose the wrong magnetic order in a metal."], "structure": {"cell": {"a": 7.714, "c": 3.961}, "sites": [["Gd", "3f", 0.4026, 0, 0], ["Rh", "1a", 0, 0, 0], ["Au", "2d", "1/3", "2/3", 0.5], ["In", "3g", 0.7503, 0, 0.5]], "relaxed_in": "r²SCAN", "starting_structure": "a calculated one from the Open Quantum Materials Database"}, "values": {"plasma_frequency_eV": 2.46, "rms_fermi_velocity_1e5_m_per_s": 3.03, "resistivity_times_mean_free_path_1e-16_ohm_m2": 27.5, "lowest_plasma_frequency_eV": 2.15, "highest_plasma_frequency_eV": 2.97, "resistivity_times_mean_free_path_along_best_axis_1e-16_ohm_m2": 18.1, "resistivity_times_mean_free_path_along_worst_axis_1e-16_ohm_m2": 37.1}, "ground_state": {"method": "r²SCAN", "program": "dft", "energy_above_hull_meV_per_atom": 0, "magnetic_order": "antiferromagnetic"}, "notes_on_the_results": {"notes": ["The plasma frequency is 2.15 eV in the ab plane and 2.97 along c, with a root mean square of 2.46. On their own k-mesh, these sums have 0.57 states per eV and atom at the Fermi level.", "The resistivity times λ is 37.1 × 10⁻¹⁶ Ω m² in the ab plane and 18.1 along c, with a harmonic mean of 27.5."]}, "run_times": {"this_property": ["r²SCAN single point with band energies, 24 runs (18 atoms, 384 k-points, spin-polarised): from 1.8 min (bands at 102 k-points) to 24 min (bands at 443 k-points) on 16 vCPUs, summing to 4.4 h.", "BoltzTraP2, band interpolation and Boltzmann transport, 5 runs (18 atoms): from 3 s (16 bands, 38 irreducible k-points) to 10 s (18 bands, 1,586 irreducible k-points) on 4 vCPUs (AMD EPYC), summing to 30 s.", "BoltzTraP2, band interpolation and Boltzmann transport (18 atoms, 18 bands, 4,426 irreducible k-points): 68 s on 32 vCPUs (AMD EPYC).", "Together these used 71 vCPU-hours."]}}